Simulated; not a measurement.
{"formula": "Mg3BN3", "space_group": "P6_3/mmc", "property": "point defect", "of": {"defect": "Co on Mg's site", "site": ["Mg", "2b", 0, 0, 0.25]}, "method": {"name": "r²SCAN supercell at one k-point, searched from several starting structures in PBEsol, corrected for its size, and set against HSE06's band edges", "program": "VASP 6.6.1, with our DFT code for the band edges and the permittivity, and pydefect 0.10.1 for the correction", "known_error": "Twenty-nine levels of Ti to Cu, nearly all in tetrahedral semiconductors, were 0.2 eV from measured ones on average, but both in gaps of over 3.5 eV were 0.8 too high; formation energies were 0.5 eV off for Schottky and Frenkel pairs, nearly all in halides, and a like calculation of neutral oxygen vacancies was 0.8 eV off."}, "notes": ["Only the nearest neighbours are listed, so longer bonds may be left out.", "The remaining notes are on the crystal's structure and ground state.", "The gap in r²SCAN is typically 20 to 30% too narrow, by our tests."], "caution": "Some of these results are doubtful; see the notes after them.", "values": {"stable_charges": null, "transition_levels": null, "formation_energy_with_fermi_level_at_valence_band_top_eV": null, "formation_energy_with_fermi_level_in_mid_gap_eV": null}, "structure": {"cell": {"a": 3.535, "c": 16.006}, "sites": [["Mg", "2b", 0, 0, 0.25], ["Mg", "4f", "1/3", "2/3", 0.1227], ["B", "2a", 0, 0, 0], ["N", "2c", "1/3", "2/3", 0.25], ["N", "4e", 0, 0, 0.0837]], "relaxed_in": "r²SCAN", "starting_structure": "a measured one from the Crystallography Open Database"}, "ground_state": {"method": "r²SCAN", "program": "our DFT code", "energy_above_hull_meV_per_atom": 16, "magnetic_order": "none"}, "notes_on_the_results": {"notes": ["Charges from +3 to −1 were calculated, in a supercell of 126 atoms whose images lie 10.6 Å apart. There, at one mean-value k-point, away from Γ, VASP relaxed 26 defect structures with PBEsol, and then, with r²SCAN, the best at each charge that the defect held. A relaxation stops, often at its first step in the second functional, once it is predicted to gain under 4 meV more in the first or 8 meV in the second, and that gain is counted. One that runs out of steps may have up to 50 meV left. The size correction (after Kumagai and Oba) uses a static permittivity of 6.3 to 13.6 by axis. Of two sites it is on the one that is lowest at a charge of +1, by 2.13 eV in PBEsol. Its other charges were started only there, and on another site its levels may differ.", "The band edges are HSE06's, by our DFT code, 2.5 eV apart. Aligned by the mean electrostatic potential, HSE06's valence-band top lies 0.60 eV below r²SCAN's, and its conduction-band bottom 0.15 eV above r²SCAN's, whose gap is 1.78 eV with the supercell's settings. Unless it is said below, a deep level stays put while those edges move, so its depth changes by that edge's shift.", "The defect's levels aren't settled, since at a charge of +3 and +2 a run didn't finish or didn't settle.", "The study goes on without counting those runs of the defect, so none of the numbers below is settled. That leaves no calculated state at a charge of +2, though one there may be stable. It may lie far lower, so any formation energy below may be far too high, and any charge beyond those that were calculated is a guess. As the Fermi level rises through the gap, the defect's charge goes from +1 to 0. (+1/0) lies 1.37 eV above the valence-band top and 1.16 eV below the conduction-band bottom.", "At a charge of +1, with four unpaired electrons and 77% of the atoms' spin on one Co, it has 3 N at 1.90 Å, where Mg had 3 N at 2.04 Å. At a charge of 0, with three unpaired electrons and 86% of the atoms' spin on one Co, it has 3 N at 1.93 to 2.04 Å, where Mg had 3 N at 2.04 Å.", "Formation energy, not settled: 1.41 eV with the Fermi level in mid-gap (0.15 eV at the valence-band top and 1.52 eV at the conduction-band bottom), under the conditions of growth that favour the defect most, with chemical potentials, counted from the elements at 0 K, of 0.00 eV for Co and −0.85 eV for Mg, in equilibrium with elemental Co, N₂ gas at 1000 K and 1 bar and solid BN from the Materials Project. These energies put the crystal 16 meV per atom above its competing phases of other formulas, which is within the functional's error, so it is taken as level with them, which narrows the chemical potentials' range or fixes them.", "At a charge of 0 the defect can capture a hole from the valence-band top, which frees 1.37 eV. Its luminescence isn't settled, since its levels aren't, so these numbers are only for information. The atoms then move, by 1.4 amu^½ Å in mass-weighted distance, and give 0.67 eV to phonons, so the emission peaks at 0.70 eV. Of that relaxation, 0.17 eV is the correction for the cell's size, mostly for the ions' polarisation beyond it. The motion and its forces are only those within the cell. By the forces that set off that motion, the phonons' mean energy is 72 meV, and so the Huang–Rhys factor is 9.3. That makes the band 0.52 eV wide at half its height in the cold, and 0.55 eV at 300 K. The two states' parabolas cross 0.19 eV up, which is the classical barrier to capture without light. Any error in HSE06's gap passes into these energies.", "At a charge of +3 and +2 at least one starting structure didn't settle, or rearranged the whole cell, and is left out. Where Co has a partly filled d or f shell, its levels are less sure, since r²SCAN misplaces such a shell.", "The remaining notes are on the crystal's structure and ground state.", "Only estimates put some other structures of this formula higher, so one may still be lower. They rest partly on a stored DFT result in our DFT code's r²SCAN+rVV10, shifted by a fit to the scale of our DFT code's r²SCAN, and partly on a structure that a learned potential relaxed, and DFT didn't."]}, "run_times": {"this_property": ["Our DFT code, r²SCAN single point (14 atoms, 98 k-points): 6 s on 4 vCPUs (AMD EPYC).", "Our DFT code, HSE06 single point (14 atoms, 98 k-points): 17 s on 16 vCPUs (AMD EPYC).", "Our DFT code, r²SCAN single point with band energies (14 atoms, 128 k-points, bands at 4 k-points): 8 s on 4 vCPUs (AMD EPYC).", "Our DFT code, r²SCAN DFPT Γ-point phonons, permittivity and Born charges with their ground state (14 atoms, 128 k-points, further k-points of its own for the field's response): 18 s on 16 vCPUs (AMD EPYC).", "pydefect, finite-size charge corrections, 24 runs: 2 to 5 s each on 4 vCPUs, summing to 66 s.", "Its runs, timed or not, include those on the perfect crystal, and any on an element, but not those behind its hull of competing phases."]}}